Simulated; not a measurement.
{"formula": "NiZrSnS3", "space_group": "Cmcm", "property": "optical response and colour of a metal", "method": {"name": "r²SCAN+rVV10", "program": "dft", "known_error": "In our tests on 21 metals, its reflectance near 633 nm missed the measured one by 4 percentage points in the median, but by 19 to 28 in copper, TiN and AuAl₂, and in an earlier test by 38 in VN."}, "notes": ["The spectrum is that of independent particles, without local fields or spin–orbit coupling. The free electrons' damping isn't calculated, but taken as 0.1 eV. The transitions between bands are smeared by 0.1 eV, and their lifetimes, which would smooth peaks and dips, are left out.", "A reflectance is a flat surface's at normal incidence, and the colour is that of its mirror reflection in daylight. They and ε are means over polarisations. The film is free-standing and has that mean ε, and the sunlight is AM1.5G. The sphere is far smaller than the wavelength, and a value for a range is a mean over photon energy.", "Local fields would change ε most for light polarised perpendicular to its layers."], "caution": "Some of these results are doubtful; see the notes after them.", "structure": {"cell": {"a": 3.625, "b": 13.242, "c": 9.728}, "sites": [["Ni", "4c", 0, 0.4406, 0.25], ["Zr", "4a", 0, 0, 0], ["Sn", "4c", 0, 0.7859, 0.25], ["S", "4c", 0, 0.0559, 0.25], ["S", "8f", 0, 0.3641, 0.0425]], "relaxed_in": "r²SCAN+rVV10", "starting_structure": "a calculated one from the Alexandria database"}, "values": {"unscreened_plasma_energy_of_free_electrons_eV": null, "polarisation_of_plasmon_and_onset": "none, as they are those of the mean ε", "lowest_plasmon_eV": null, "interband_onset_eV": null, "reflectance_percent": {"450 nm": 43, "550 nm": 43, "633 nm": 47, "650 nm": 48}, "permittivity_at_633_nm": {"ε1": 13, "ε2": 19}, "interband_ε2": {"0.5 eV": 3.6, "0.75 eV": 2.4, "1 eV": 2.4, "1.25 eV": 4.0, "1.5 eV": 7.7, "2 eV": 19, "3 eV": 11, "5 eV": 9.3}, "colour_CIELAB": {"L*": 72, "a*": 2, "b*": 2, "C*": 3}, "sunlight_absorbed_by_an_opaque_piece_percent": 58, "daylight_through_a_10_nm_film_percent": 27, "width_of_hyperbolic_range_eV": 0.0, "absorption_of_a_small_sphere_in_water_um2_per_um3": {"400 to 700 nm": 12, "700 to 1350 nm": 1.5}, "mean_interband_ε2_from_800_to_2500_nm": 3.8}, "ground_state": {"method": "r²SCAN+rVV10", "program": "dft", "energy_above_hull_meV_per_atom": 75, "magnetic_order": "none"}, "notes_on_the_results": {"notes": ["In this method it is a semimetal, whose few free carriers depend on how the Fermi level is smeared. Their plasma energy comes out about 0.4 eV (0.5 along a, 0.2 along b and 0.4 along c), which is too rough to count as a value, and the plasmon gets none either.", "Up to 8 eV, the mean ε₂ of the transitions between bands has local peaks of 19 at 2.0 eV and 11 at 5.3 eV. It is already over 1 at 0.3 eV, the lowest energy that is looked at, so no onset is given.", "At 633 nm, by axis, ε is 13 + 16i along a, 12 + 14i along b and 15 + 29i along c. Depending on the polarisation, it reflects 44% along a, 42% along b and 55% along c, a contrast of 12 points by the unrounded values.", "Between 0.5 and 5 eV, a small sphere of it in water absorbs with its most prominent peak at 4.04 eV, where its cross-section for each volume is 34 μm² per μm³ and ε is 2.0 + 6.2i for the polarisation that absorbs most. The sphere's plasmon needs ε₁ near −3.5 and a small ε₂.", "From 5.36 eV to 6.30 eV, ε₁ is negative for one polarisation and positive for another, and that is the widest of several such stretches. But to count as hyperbolic it has to be larger in size than ε₂ in both, and no such range is 0.05 eV wide. Within that stretch it comes nearest at 5.95 eV, where ε is 0.24 + 8.7i along a, 1.6 + 9.4i along b and −1.8 + 10i along c.", "The remaining notes are on the crystal's structure and ground state.", "The ground state's bands, in r²SCAN+rVV10, touch or overlap only slightly, and that functional can close a real gap."]}, "run_times": {"this_property": ["r²SCAN+rVV10 single point with independent-particle optics (12 atoms, 288 k-points, 144-point k-mesh for the optics, 150 bands, k·p interpolation between the k-points): 40 s on 16 vCPUs (AMD EPYC)."]}}